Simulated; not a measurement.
{"formula": "Fe5Rh6Cu", "space_group": "Cmmm", "property": "electric field gradients and quadrupole couplings", "method": {"name": "r²SCAN", "program": "dft", "known_error": "In our tests on 74 crystals, none a known magnet or with a U, 83 quadrupole couplings lay typically 10% from the measured ones, but small ones can be far off, and in four salts with nearly degenerate d orbitals Fe's Mössbauer splittings were mostly 1.6 to 3 times too large."}, "notes": ["The gradients are for atoms at rest. Vzz is the tensor's principal value of largest size. A coupling is the size of eQVzz/h, for the isotope's tabulated quadrupole moment Q (Stone, IAEA, INDC(NDS)-0833, 2021). A site's number counts its element's sites in the structure's order.", "The gradients are those of the magnetic state, whose order, uneven filling of the orbitals or slight distortion can give a site a gradient or an asymmetry that the structure's symmetry forbids. Where it makes a site's atoms differ, the largest is given. An NQR line leaves out the hyperfine field of that order, which would split it.", "The remaining notes are on the crystal's structure and ground state.", "r²SCAN can give a metal moments that are too large, or that the real one lacks, and can choose the wrong order."], "caution": "Some of these results are doubtful; see the notes after them.", "structure": {"cell": {"a": 4.226, "b": 12.66, "c": 5.969}, "sites": [["Fe", "2a", 0, 0, 0], ["Fe", "4i", 0, 0.3326, 0], ["Fe", "4j", 0, 0.3381, 0.5], ["Rh", "4l", 0, 0.5, 0.2446], ["Rh", "8n", 0, 0.1692, 0.2495], ["Cu", "2d", 0, 0, 0.5]], "relaxed_in": "r²SCAN", "starting_structure": "a calculated one from the Alexandria database"}, "values": {"sites": {"Fe1": {"Vzz_1e21_V_per_m2": -2.3, "asymmetry": 0.58}, "Fe2": {"Vzz_1e21_V_per_m2": -0.81, "asymmetry": 0.93}, "Fe3": {"Vzz_1e21_V_per_m2": -1.04, "asymmetry": 0.53}, "Rh1": {"Vzz_1e21_V_per_m2": 1.65, "asymmetry": 0.23}, "Rh2": {"Vzz_1e21_V_per_m2": -0.61, "asymmetry": 0.86}, "Cu": {"Vzz_1e21_V_per_m2": 0.31, "asymmetry": 0.4, "Vzz_axis": "along b", "isotope": "63Cu", "quadrupole_coupling_size_MHz": 1.65, "highest_NQR_line_MHz": 0.846}}}, "ground_state": {"method": "r²SCAN", "program": "dft", "energy_above_hull_meV_per_atom": 0, "magnetic_order": "ferromagnetic"}, "notes_on_the_results": {"notes": ["At Cu, a coarser mesh of k-points changes the gradient by 9%.", "By Löwdin's projections, Cu's d orbitals hold 9.73 electrons, and dxy + dx²−y² − (dxz + dyz)/2 − dz² is 0.00, with z along the axis of Vzz. These counts move charge from anions to cations, so they compare only between sites with like neighbours, and to about 0.03 electron. A positive imbalance makes Vzz more positive, but uneven p orbitals, which aren't counted, often outweigh it.", "At Fe1, Fe2, Fe3, Rh1 and Rh2, a coarser mesh of k-points may change the gradient by up to a quarter, or by 0.04 × 10²¹ V/m² where it is small.", "Where the asymmetry is near 1, Vzz's sign and axis say little.", "The remaining notes are on the crystal's structure and ground state.", "The ground state leaves out spin–orbit coupling, which is strong on Rh, and can change or remove the moments, and with them the order and any gap."]}, "run_times": {"this_property": ["r²SCAN single point with electric field gradients, 2 runs (12 atoms, spin-polarised): 46 s (540 k-points) and 87 s (1,152 k-points) on 16 vCPUs (AMD EPYC).", "r²SCAN single point (12 atoms, 540 k-points, spin-polarised): 58 s on 16 vCPUs (AMD EPYC).", "Together these used 51 vCPU-minutes."]}}